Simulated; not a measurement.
{"formula": "RbB3O5", "space_group": "P2_12_12_1", "property": "Bader charges", "method": {"name": "r²SCAN, with Bader's analysis of the density", "program": "our DFT code", "known_error": "In our tests on over 100 crystals, our DFT code's and VASP's mean charges of an element differed by 0.01 e in the median, and by about 0.3 e at most, in perchlorates, where our DFT code's match a calculation with all the electrons."}, "notes": ["A Bader charge is not an oxidation state: in a salt it's usually smaller, and in an alloy it also counts how the atoms share the space.", "Our own script averages the atoms' charges, and gives any maximum of the density on a bond between two like atoms of a non-metal or metalloid to those atoms.", "The remaining notes are on the crystal's structure and ground state.", "The gap in r²SCAN is typically 20 to 30% too narrow, by our tests."], "values": {"mean_charges_e": {"Rb": 0.9, "B": 2.43, "O": -1.64}, "mean_basin_volumes_Å3": {"Rb": 27.5, "B": 1.4, "O": 16.1}}, "structure": {"cell": {"a": 5.387, "b": 8.212, "c": 10.167}, "sites": [["Rb", "4a", 0.005, 0.2047, 0.133], ["B", "4a", 0.0396, 0.9421, 0.8144], ["B", "4a", 0.0943, 0.1554, 0.6486], ["B", "4a", 0.2037, 0.6139, 0.0361], ["O", "4a", 0.0579, 0.5523, 0.9394], ["O", "4a", 0.0619, 0.7811, 0.79], ["O", "4a", 0.1408, 0.4993, 0.5989], ["O", "4a", 0.1975, 0.771, 0.0775], ["O", "4a", 0.1946, 0.0491, 0.752]], "relaxed_in": "r²SCAN", "starting_structure": "a calculated one from the Materials Project"}, "ground_state": {"method": "r²SCAN", "program": "our DFT code", "energy_above_hull_meV_per_atom": 0, "magnetic_order": "none"}, "run_times": {"this_property": ["Our DFT code, r²SCAN single point with Bader charges (36 atoms, 90 k-points): 33 s on 16 vCPUs (AMD EPYC)."]}}